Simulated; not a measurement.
{"formula": "Sr2ZnIn2", "space_group": "Amm2", "property": "Bader charges", "method": {"name": "r²SCAN, with Bader's analysis of the density", "program": "our DFT code", "known_error": "In our tests on over 100 crystals, our DFT code's and VASP's mean charges of an element differed by 0.01 e in the median, and by about 0.3 e at most, in perchlorates, where our DFT code's match a calculation with all the electrons."}, "notes": ["Sites are numbered by element in the order of the structure's list, and are given only where an element's atoms differ by 0.05 e or more.", "A Bader charge is not an oxidation state: in a salt it's usually smaller, and in an alloy it also counts how the atoms share the space.", "Our own script averages the atoms' charges, and gives any maximum of the density on a bond between two like atoms of a non-metal or metalloid to those atoms.", "Electrons between the atoms, as in an electride, count as an atom's unless the density has a maximum there."], "structure": {"cell": {"a": 4.21, "b": 4.748, "c": 14.981}, "sites": [["Sr", "2a", 0, 0, 0], ["Sr", "2a", 0, 0, 0.242], ["Zn", "2b", 0.5, 0, 0.4199], ["In", "2b", 0.5, 0, 0.6155], ["In", "2b", 0.5, 0, 0.8245]], "relaxed_in": "r²SCAN", "starting_structure": "a calculated one from the Alexandria database"}, "values": {"mean_charges_e": {"Sr": 1.3, "Zn": -0.61, "In": -1.0}, "charges_of_unlike_sites_e": {"In1": -1.15, "In2": -0.85}, "mean_basin_volumes_Å3": {"Sr": 21.6, "Zn": 27.1, "In": 39.7}}, "ground_state": {"method": "r²SCAN", "program": "our DFT code", "energy_above_hull_meV_per_atom": 78, "magnetic_order": "none"}, "notes_on_the_results": {"notes": ["The remaining notes are on the crystal's structure and ground state.", "Another structure of this formula, one from Alexandria in space group C2/m, lies 51 meV per atom below the crystal."]}, "run_times": {"this_property": ["Our DFT code, r²SCAN single point with Bader charges (5 atoms, 576 k-points): 45 s on 4 vCPUs (Intel Xeon)."]}}